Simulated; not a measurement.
{"formula": "Cu2Al2Te3S", "space_group": "C2", "property": "point defect", "of": {"defect": "Co on Cu's site"}, "method": {"name": "HSE06 supercell at one k-point, with the atoms held where r²SCAN+rVV10 left them after a search in PBEsol, and corrected for its size", "program": "VASP 6.6.1, with our DFT code for the band gap and the permittivities, and pydefect 0.10.1 for the correction", "known_error": "Twelve levels of V to Ni in five semiconductors, none an oxide or halide, lay 0.2 eV too near the valence band on average and up to 0.75."}, "notes": ["Charges from +4 to −4 were calculated, in a supercell of 48 atoms whose images lie 10.9 Å apart. There, at one mean-value k-point, away from Γ, VASP relaxed 45 defect structures with PBEsol, and then, with r²SCAN+rVV10, the best at each charge that the defect held. A relaxation stops, often at its first step in the second functional, once it is predicted to gain under 4 meV more in the first or 8 meV in the second, and that gain is counted. One that runs out of steps may have up to 50 meV left. The size correction (after Kumagai and Oba) uses a static permittivity of 9.6 to 10.1 by axis.", "Where Co has a partly filled d or f shell, its levels are less sure, since its structures and spins come from semilocal functionals, and a hybrid too can misplace such a shell.", "Only the nearest neighbours are listed, so longer bonds may be left out.", "The remaining notes are on the crystal's structure and ground state.", "r²SCAN+rVV10 puts Cu's and Ag's filled d levels too high, so such a compound's gap is typically 0.6 to 1.1 eV too narrow, and can close."], "structure": {"cell": {"a": 12.879, "b": 5.823, "c": 5.836, "beta": 116.21}, "sites": [["Cu", "4c", 0.1137, 0, 0.8369], ["Al", "4c", 0.1178, 0.4522, 0.387], ["Te", "2a", 0, 0.7277, 0], ["Te", "4c", 0.2496, 0.7212, 0.7611], ["S", "2b", 0, 0.229, 0.5]], "relaxed_in": "r²SCAN+rVV10", "starting_structure": "a calculated one from the Open Quantum Materials Database"}, "values": {"host_band_gap_eV": 2.06, "stable_charges": [1, 0], "transition_levels": [{"charges": "+1/0", "above_valence_band_eV": 0.54, "below_conduction_band_eV": 1.52}]}, "ground_state": {"method": "r²SCAN+rVV10", "program": "our DFT code", "energy_above_hull_meV_per_atom": 33, "magnetic_order": "none"}, "notes_on_the_results": {"notes": ["VASP then ran HSE06 on six of the defect's structures and on the perfect cell, with the atoms held. Those are the states that were stable in r²SCAN or might become so, with any other spin that lay lowest in PBEsol but that neither of the two could hold, and the hybrid hasn't tested any other charge. The valence-band top is the perfect cell's highest level, moved by r²SCAN's step from its k-point to the true top, and the gap of 2.1 eV is HSE06's by our DFT code. These values leave out spin–orbit coupling, which narrows the ground state's gap by 0.07 eV.", "As the Fermi level rises through the gap, the defect's charge goes from +1 to 0. (+1/0) lies 0.54 eV above the valence-band top and 1.52 eV below the conduction-band bottom. No negative state was found to be stable in the gap (though the crossing (0/−1) lies only 0.28 eV inside the conduction band).", "Counting from the valence-band top, the study from r²SCAN+rVV10's energies, in the same gap, has (+1/0) at 0.61 eV.", "At a charge of +1, with three unpaired electrons and 92% of the atoms' spin on one Co, it has 1 S at 2.30 Å and 3 Te at 2.58 to 2.61 Å, where Cu had 1 S at 2.29 Å and 3 Te at 2.56 to 2.61 Å. At a charge of 0, with two unpaired electrons and 98% of the atoms' spin on one Co, it has 1 S at 2.26 Å and 3 Te at 2.61 Å, where Cu had 1 S at 2.29 Å and 3 Te at 2.56 to 2.61 Å.", "In HSE06 some of the charge is in a band at a charge of +4 and +2, so those are left out."]}, "run_times": {"this_property": ["Our DFT code, r²SCAN single point, 2 runs (8 atoms): 8 s (48 k-points) and 55 s (200 k-points) on 4 vCPUs.", "Our DFT code, r²SCAN single point with band energies, 3 runs (8 atoms): from 7 s (48 k-points, bands at 20 k-points) to 31 s (48 k-points, bands at 106 k-points) on 4 vCPUs, summing to 51 s.", "Our DFT code, HSE06 single point with band energies (8 atoms, 75 k-points, bands at 3 k-points): 91 s on 16 vCPUs (AMD EPYC).", "Our DFT code, r²SCAN DFPT Γ-point phonons, permittivity and Born charges with their ground state (8 atoms, 128 k-points, further k-points of its own for the field's response): 1.9 min on 16 vCPUs (AMD EPYC).", "pydefect, finite-size charge corrections, 53 runs: 1 to 3 s each on 4 vCPUs, summing to 1.9 min.", "Its runs, timed or not, include those on the perfect crystal, and the semilocal search for the defect's structures."]}}